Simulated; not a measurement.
{"formula": "Ac2TiVO6", "space_group": "P2_1/c", "property": "Bader charges", "method": {"name": "r²SCAN+U (U = 1.4 eV on Ti and 1 eV on V), with Bader's analysis of the density", "program": "our DFT code", "known_error": "In our tests on over 100 crystals, our DFT code's and VASP's mean charges of an element differed by 0.01 e in the median, and by about 0.3 e at most, in perchlorates, where our DFT code's match a calculation with all the electrons."}, "notes": ["A Bader charge is not an oxidation state: in a salt it's usually smaller, and in an alloy it also counts how the atoms share the space.", "Our own script averages the atoms' charges, and gives any maximum of the density on a bond between two like atoms of a non-metal or metalloid to those atoms.", "The values leave out spin–orbit coupling.", "The remaining notes are on the crystal's structure and ground state.", "In our tests on oxides, the gap in r²SCAN with a U missed measured ones by 0.5 eV on average, and was about as often too wide as too narrow.", "r²SCAN+U can choose the wrong magnetic order, or give one to a crystal that really has none."], "caution": "The crystal's structure or ground state is in some doubt; see the notes after the results.", "values": {"mean_charges_e": {"Ac": 2.26, "Ti": 2.3, "V": 1.61, "O": -1.4}, "mean_basin_volumes_Å3": {"Ac": 20.1, "Ti": 6.7, "V": 8.8, "O": 12.2}}, "structure": {"cell": {"a": 5.702, "b": 5.652, "c": 9.817, "beta": 125.4}, "sites": [["Ac", "4e", 0.2472, 0.0123, 0.7502], ["Ti", "2a", 0, 0, 0], ["V", "2d", 0.5, 0, 0.5], ["O", "4e", 0.1954, 0.2402, 0.4692], ["O", "4e", 0.2273, 0.7278, 0.4696], ["O", "4e", 0.3003, 0.0051, 0.2424]], "relaxed_in": "r²SCAN+U (U = 1.4 eV on Ti and 1 eV on V)", "starting_structure": "a calculated one from the Alexandria database"}, "ground_state": {"method": "r²SCAN+U", "program": "our DFT code", "energy_above_hull_meV_per_atom": 0, "magnetic_order": "antiferromagnetic"}, "notes_on_the_results": {"notes": ["The remaining notes are on the crystal's structure and ground state.", "The lowest calculated mixture of competing phases rests on the fitted energy of V, with which that metal's compounds are usually off by 0.1 eV for each of its atoms, and seldom by over 0.3. Alloys and other metal-rich compounds of V are left out in r²SCAN+U, and one of them might lower the mixture.", "In its magnetic order, a distortion shifts atoms by up to 0.02 Å, which is averaged out in the structure that is given."]}, "run_times": {"this_property": ["Our DFT code, r²SCAN+U single point with Bader charges (40 atoms, 96 k-points, spin-polarised): 3.0 min on 16 vCPUs (Intel Xeon)."]}}